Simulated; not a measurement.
{"material": "monolayer h-BN on HfN(100)", "family": "monolayer boron nitride on conductors", "design": {"channel": "h-BN", "contact": "HfN", "face": null}, "system": "monolayer h-BN on HfN(100)", "channel": "h-BN", "contact": "HfN", "contact_structure": "rock salt", "contact_face": "(100)", "method": "One unstrained sheet on a slab of the contact, relaxed in r²SCAN+rVV10 by our DFT code, with 0.1 eV of Gaussian smearing, from a structure that the learned potential PET-MAD had chosen and relaxed. The free sheet's HSE06 band edges, with spin–orbit shifts from r²SCAN in VASP, are placed by the electrostatic potential at the sheet's innermost atoms. The values are the cells' weighted mean.", "check_against_measurements": {"summary": "Against published spectra on nine clean conductors (graphite, and faces of Cu, Ni, Pt, Ir, Rh and Ru, such as those of Fernandez et al.), the hole barriers were all too low, by 0.49 eV on average. The change from one contact to another was 0.40 eV off (root mean square), against 0.93 for predicting no change, or 0.39 against 0.52 without Ni. Rh counts at the upper of its two bands, and Ru at an upper band that was read by eye from a figure of Brugger et al. (2008). With the value that they state, the change is 1.14 eV off, against 1.44. A tenth measured contact gave no result. The other properties, the metallic compounds and the layered conductors but graphite weren't compared. These figures are from single relaxations, with no second start close to the contact.", "properties": {"hole barrier": {"bar": "missed, with an error in a change of 1.14 eV if Ru counts at its source's own value, against a bar of 0.40 and 1.44 for predicting no change, though the least resolved change rests on the 0.40 eV that its upper band gives", "least_change_taken_as_resolved": "0.4 eV"}}}, "known_limit": "A grown sheet's large moiré, with its tightly and loosely bound regions, isn't represented. Free h-BN's calculated conduction edge lies at Γ and near the vacuum level, so it is probably a diffuse state outside the sheet, which a contact would move. It was shifted rigidly all the same. The barrier to the sheet's own band at K is about 0.5 eV higher.", "limits": "This is an ideal, clean and static contact to an undoped sheet, unlike a metal that is evaporated straight onto one. The free sheet's edges are moved rigidly, which leaves out the contact's screening of the gap and the mixing of their states. Barriers read from transistors can be far lower. Only pure Fe, Co and Ni have spin, and no charge density wave is looked for, though a contact's free top layer can relax into one. The sheet can shift one thin slab's work function by up to about 0.3 eV.", "definitions": "The electron barrier is the sheet's conduction edge less the Fermi level, and the hole barrier the Fermi level less its valence edge. The spacing is between the two facing planes of atoms. The work of separation parts the two without letting either relax.", "free_sheet": {"structure": "honeycomb", "lattice_A": [2.499, 2.499], "ionisation_energy_eV": 6.576, "electron_affinity_eV": 0.955}, "values": {"electron_barrier_eV": 0.634, "hole_barrier_eV": 4.987, "work_function_of_slab_underside_eV": 2.197, "vacuum_level_change_on_adding_sheet_eV": -0.454, "rigid_work_of_separation_J_per_m2": 0.485, "spacing_between_outer_planes_A": 3.145}, "cells": [{"contact_thickness": "4 planes", "contact_strains": [0.0171, -0.0213], "area_A2": 81.15, "weight": 0.5, "values": {"electron_barrier_eV": 0.577, "hole_barrier_eV": 5.044, "work_function_of_slab_underside_eV": 2.155, "vacuum_level_change_on_adding_sheet_eV": -0.473, "rigid_work_of_separation_J_per_m2": 0.455, "spacing_between_outer_planes_A": 3.174}, "largest_force_eV_per_A": 0.028, "structure_from_learned_potential": {"cell_A": [[-2.499, 8.658, 0.0], [-8.748, -2.165, 0.0], [0.0, 0.0, 25.229]], "symbols": ["B", "N", "B", "N", "B", "N", "B", "N", "B", "N", "B", "N", "B", "N", "B", "N", "B", "N", "B", "N", "B", "N", "B", "N", "B", "N", "B", "N", "B", "N", "Hf", "Hf", "Hf", "Hf", "Hf", "Hf", "Hf", "Hf", "N", "N", "N", "N", "N", "N", "N", "N", "Hf", "Hf", "Hf", "Hf", "Hf", "Hf", "Hf", "Hf", "N", "N", "N", "N", "N", "N", "N", "N", "Hf", "Hf", "Hf", "Hf", "Hf", "Hf", "Hf", "Hf", "N", "N", "N", "N", "N", "N", "N", "N", "Hf", "Hf", "Hf", "Hf", "Hf", "Hf", "Hf", "Hf", "N", "N", "N", "N", "N", "N", "N", "N"], "positions_A": [[-12.041, 4.788, 18.201], [-12.042, 6.23, 18.15], [-13.293, 6.95, 18.136], [-13.294, 8.394, 18.142], [-14.546, 9.117, 18.19], [-14.544, 10.559, 18.227], [-9.546, 4.79, 18.189], [-9.543, 6.232, 18.144], [-10.792, 6.954, 18.138], [-10.796, 8.396, 18.09], [-12.043, 9.116, 18.137], [-12.045, 10.56, 18.163], [-13.297, 11.283, 18.229], [-13.294, 12.726, 18.226], [-7.043, 4.789, 18.135], [-7.043, 6.231, 18.097], [-8.294, 6.951, 18.094], [-8.292, 8.394, 18.04], [-9.544, 9.117, 18.084], [-9.546, 10.561, 18.091], [-10.793, 11.281, 18.136], [-10.794, 12.725, 18.141], [-4.544, 4.785, 18.203], [-4.543, 6.229, 18.193], [-5.793, 6.951, 18.143], [-5.794, 8.393, 18.097], [-7.044, 9.116, 18.094], [-7.046, 10.558, 18.144], [-8.295, 11.278, 18.139], [-8.293, 12.724, 18.151], [-4.059, 5.951, 13.766], [-1.244, 4.326, 13.76], [-8.432, 4.868, 13.76], [-5.621, 3.248, 13.762], [-2.808, 1.622, 13.76], [0.0, -0.003, 13.762], [-7.185, 0.541, 13.778], [-4.377, -1.08, 13.773], [-0.623, 2.162, 13.935], [-6.562, -1.626, 13.939], [-4.999, 1.082, 13.938], [-2.187, -0.543, 13.931], [-10.621, 4.326, 13.927], [-7.809, 2.704, 13.935], [-6.248, 5.41, 13.931], [-3.435, 3.786, 13.928], [-2.187, -0.541, 11.565], [-1.875, 6.494, 11.565], [-6.561, -1.623, 11.565], [-6.249, 5.411, 11.565], [-3.437, 3.788, 11.565], [-0.625, 2.165, 11.565], [-7.811, 2.706, 11.565], [-4.999, 1.082, 11.565], [-1.25, 4.329, 11.652], [-7.186, 0.541, 11.652], [-5.624, 3.247, 11.652], [-2.812, 1.623, 11.652], [0.0, 0.0, 11.652], [-8.436, 4.87, 11.652], [-4.374, -1.082, 11.652], [-4.062, 5.953, 11.652], [-2.812, 1.623, 9.373], [0.0, 0.0, 9.373], [-7.186, 0.541, 9.373], [-4.374, -1.082, 9.373], [-4.062, 5.953, 9.373], [-1.25, 4.329, 9.373], [-8.436, 4.87, 9.373], [-5.624, 3.247, 9.373], [-1.875, 6.494, 9.295], [-7.811, 2.706, 9.295], [-6.249, 5.411, 9.295], [-3.437, 3.788, 9.295], [-0.625, 2.165, 9.295], [-6.561, -1.623, 9.295], [-4.999, 1.082, 9.295], [-2.187, -0.541, 9.295], [-3.437, 3.788, 7.18], [-0.625, 2.165, 7.18], [-7.811, 2.706, 7.18], [-4.999, 1.082, 7.18], [-2.187, -0.541, 7.18], [-1.875, 6.494, 7.18], [-6.561, -1.623, 7.18], [-6.249, 5.411, 7.18], [0.0, 0.0, 7.0], [-8.436, 4.87, 7.0], [-4.374, -1.082, 7.0], [-4.062, 5.953, 7.0], [-9.998, 2.165, 7.0], [-7.186, 0.541, 7.0], [-5.624, 3.247, 7.0], [-2.812, 1.623, 7.0]]}, "structure_after_dft": {"cell_A": [[-2.499, 8.658, 0.0], [-8.748, -2.165, 0.0], [0.0, 0.0, 25.229]], "symbols": ["B", "N", "B", "N", "B", "N", "B", "N", "B", "N", "B", "N", "B", "N", "B", "N", "B", "N", "B", "N", "B", "N", "B", "N", "B", "N", "B", "N", "B", "N", "Hf", "Hf", "Hf", "Hf", "Hf", "Hf", "Hf", "Hf", "N", "N", "N", "N", "N", "N", "N", "N", "Hf", "Hf", "Hf", "Hf", "Hf", "Hf", "Hf", "Hf", "N", "N", "N", "N", "N", "N", "N", "N", "Hf", "Hf", "Hf", "Hf", "Hf", "Hf", "Hf", "Hf", "N", "N", "N", "N", "N", "N", "N", "N", "Hf", "Hf", "Hf", "Hf", "Hf", "Hf", "Hf", "Hf", "N", "N", "N", "N", "N", "N", "N", "N"], "positions_A": [[-12.202, 4.666, 17.437], [-12.207, 6.111, 17.424], [-13.462, 6.824, 17.353], [-13.468, 8.269, 17.29], [-14.716, 8.998, 17.421], [-14.706, 10.435, 17.488], [-9.716, 4.667, 17.456], [-9.713, 6.11, 17.528], [-10.959, 6.834, 17.491], [-10.967, 8.277, 17.468], [-12.211, 8.993, 17.307], [-12.214, 10.443, 17.257], [-13.467, 11.163, 17.404], [-13.458, 12.601, 17.501], [-7.207, 4.667, 17.386], [-7.21, 6.109, 17.448], [-8.464, 6.831, 17.495], [-8.464, 8.274, 17.532], [-9.715, 8.994, 17.5], [-9.715, 10.436, 17.446], [-10.958, 11.163, 17.329], [-10.96, 12.61, 17.36], [-4.704, 4.659, 17.414], [-4.703, 6.105, 17.367], [-5.96, 6.826, 17.398], [-5.966, 8.268, 17.406], [-7.215, 8.997, 17.477], [-7.212, 10.437, 17.513], [-8.461, 11.152, 17.458], [-8.456, 12.595, 17.386], [-4.07, 5.951, 14.196], [-1.249, 4.323, 14.201], [-8.438, 4.861, 14.184], [-5.623, 3.258, 14.191], [-2.805, 1.629, 14.195], [-0.006, -0.008, 14.181], [-7.183, 0.544, 14.177], [-4.37, -1.08, 14.178], [-0.619, 2.162, 14.31], [-6.56, -1.624, 14.325], [-4.999, 1.081, 14.322], [-2.189, -0.539, 14.308], [-10.62, 4.33, 14.318], [-7.81, 2.704, 14.309], [-6.255, 5.415, 14.308], [-3.435, 3.786, 14.311], [-2.187, -0.541, 11.96], [-1.875, 6.494, 11.96], [-6.561, -1.623, 11.96], [-6.249, 5.411, 11.96], [-3.437, 3.788, 11.96], [-0.625, 2.165, 11.96], [-7.811, 2.706, 11.96], [-4.999, 1.082, 11.96], [-1.25, 4.329, 12.114], [-7.186, 0.541, 12.114], [-5.624, 3.247, 12.114], [-2.812, 1.623, 12.114], [0.0, 0.0, 12.114], [-8.436, 4.87, 12.114], [-4.374, -1.082, 12.114], [-4.062, 5.953, 12.114], [-2.812, 1.623, 9.857], [0.0, 0.0, 9.857], [-7.186, 0.541, 9.857], [-4.374, -1.082, 9.857], [-4.062, 5.953, 9.857], [-1.25, 4.329, 9.857], [-8.436, 4.87, 9.857], [-5.624, 3.247, 9.857], [-1.875, 6.494, 9.694], [-7.811, 2.706, 9.694], [-6.249, 5.411, 9.694], [-3.437, 3.788, 9.694], [-0.625, 2.165, 9.694], [-6.561, -1.623, 9.694], [-4.999, 1.082, 9.694], [-2.187, -0.541, 9.694], [-3.437, 3.788, 7.626], [-0.625, 2.165, 7.626], [-7.811, 2.706, 7.626], [-4.999, 1.082, 7.626], [-2.187, -0.541, 7.626], [-1.875, 6.494, 7.626], [-6.561, -1.623, 7.626], [-6.249, 5.411, 7.626], [0.0, 0.0, 7.477], [-8.436, 4.87, 7.477], [-4.374, -1.082, 7.477], [-4.062, 5.953, 7.477], [-9.998, 2.165, 7.477], [-7.186, 0.541, 7.477], [-5.624, 3.247, 7.477], [-2.812, 1.623, 7.477]]}}, {"contact_thickness": "5 planes", "contact_strains": [0.0171, -0.0213], "area_A2": 81.15, "weight": 0.5, "values": {"electron_barrier_eV": 0.69, "hole_barrier_eV": 4.931, "work_function_of_slab_underside_eV": 2.238, "vacuum_level_change_on_adding_sheet_eV": -0.434, "rigid_work_of_separation_J_per_m2": 0.514, "spacing_between_outer_planes_A": 3.117}, "largest_force_eV_per_A": 0.03, "structure_from_learned_potential": {"cell_A": [[-2.499, 8.658, 0.0], [-8.748, -2.165, 0.0], [0.0, 0.0, 27.586]], "symbols": ["B", "N", "B", "N", "B", "N", "B", "N", "B", "N", "B", "N", "B", "N", "B", "N", "B", "N", "B", "N", "B", "N", "B", "N", "B", "N", "B", "N", "B", "N", "Hf", "Hf", "Hf", "Hf", "Hf", "Hf", "Hf", "Hf", "N", "N", "N", "N", "N", "N", "N", "N", "Hf", "Hf", "Hf", "Hf", "Hf", "Hf", "Hf", "Hf", "N", "N", "N", "N", "N", "N", "N", "N", "Hf", "Hf", "Hf", "Hf", "Hf", "Hf", "Hf", "Hf", "N", "N", "N", "N", "N", "N", "N", "N", "Hf", "Hf", "Hf", "Hf", "Hf", "Hf", "Hf", "Hf", "N", "N", "N", "N", "N", "N", "N", "N", "Hf", "Hf", "Hf", "Hf", "Hf", "Hf", "Hf", "Hf", "N", "N", "N", "N", "N", "N", "N", "N"], "positions_A": [[-17.091, 2.642, 20.586], [-17.092, 4.085, 20.571], [-18.339, 4.806, 20.523], [-18.34, 6.25, 20.466], [-19.591, 6.974, 20.498], [-19.589, 8.416, 20.515], [-14.593, 2.641, 20.478], [-14.592, 4.083, 20.51], [-15.842, 4.803, 20.543], [-15.841, 6.248, 20.473], [-17.09, 6.972, 20.456], [-17.09, 8.415, 20.416], [-18.34, 9.137, 20.483], [-18.341, 10.579, 20.513], [-12.092, 2.64, 20.451], [-12.092, 4.084, 20.464], [-13.344, 4.806, 20.497], [-13.343, 6.248, 20.501], [-14.59, 6.968, 20.481], [-14.589, 8.412, 20.454], [-15.84, 9.134, 20.442], [-15.842, 10.577, 20.411], [-9.59, 2.644, 20.545], [-9.594, 4.086, 20.574], [-10.841, 4.805, 20.524], [-10.843, 6.25, 20.511], [-12.095, 6.972, 20.516], [-12.092, 8.415, 20.499], [-13.338, 9.136, 20.478], [-13.34, 10.579, 20.469], [-4.059, 5.953, 16.043], [-1.25, 4.327, 16.036], [-8.433, 4.87, 16.028], [-5.625, 3.249, 16.05], [-2.809, 1.622, 16.042], [0.006, -0.003, 16.04], [-7.184, 0.54, 16.044], [-4.372, -1.079, 16.037], [-0.624, 2.162, 16.225], [-6.559, -1.625, 16.23], [-4.999, 1.082, 16.228], [-2.185, -0.542, 16.225], [-10.621, 4.327, 16.23], [-7.81, 2.704, 16.234], [-6.248, 5.411, 16.233], [-3.437, 3.787, 16.225], [-2.187, -0.541, 13.87], [-1.875, 6.494, 13.87], [-6.561, -1.623, 13.87], [-6.249, 5.411, 13.87], [-3.437, 3.788, 13.87], [-0.625, 2.165, 13.87], [-7.811, 2.706, 13.87], [-4.999, 1.082, 13.87], [-1.25, 4.329, 13.898], [-7.186, 0.541, 13.898], [-5.624, 3.247, 13.898], [-2.812, 1.623, 13.898], [0.0, 0.0, 13.898], [-8.436, 4.87, 13.898], [-4.374, -1.082, 13.898], [-4.062, 5.953, 13.898], [-2.812, 1.623, 11.623], [0.0, 0.0, 11.623], [-7.186, 0.541, 11.623], [-4.374, -1.082, 11.623], [-4.062, 5.953, 11.623], [-1.25, 4.329, 11.623], [-8.436, 4.87, 11.623], [-5.624, 3.247, 11.623], [-1.875, 6.494, 11.616], [-7.811, 2.706, 11.616], [-6.249, 5.411, 11.616], [-3.437, 3.788, 11.616], [-0.625, 2.165, 11.616], [-6.561, -1.623, 11.616], [-4.999, 1.082, 11.616], [-2.187, -0.541, 11.616], [-3.437, 3.788, 9.363], [-0.625, 2.165, 9.363], [-7.811, 2.706, 9.363], [-4.999, 1.082, 9.363], [-2.187, -0.541, 9.363], [-1.875, 6.494, 9.363], [-6.561, -1.623, 9.363], [-6.249, 5.411, 9.363], [0.0, 0.0, 9.348], [-8.436, 4.87, 9.348], [-4.374, -1.082, 9.348], [-4.062, 5.953, 9.348], [-9.998, 2.165, 9.348], [-7.186, 0.541, 9.348], [-5.624, 3.247, 9.348], [-2.812, 1.623, 9.348], [-4.062, 5.953, 7.2], [-1.25, 4.329, 7.2], [-8.436, 4.87, 7.2], [-5.624, 3.247, 7.2], [-2.812, 1.623, 7.2], [0.0, 0.0, 7.2], [-7.186, 0.541, 7.2], [-4.374, -1.082, 7.2], [-0.625, 2.165, 7.0], [-6.561, -1.623, 7.0], [-4.999, 1.082, 7.0], [-2.187, -0.541, 7.0], [-1.875, 6.494, 7.0], [-7.811, 2.706, 7.0], [-6.249, 5.411, 7.0], [-3.437, 3.788, 7.0]]}, "structure_after_dft": {"cell_A": [[-2.499, 8.658, 0.0], [-8.748, -2.165, 0.0], [0.0, 0.0, 27.586]], "symbols": ["B", "N", "B", "N", "B", "N", "B", "N", "B", "N", "B", "N", "B", "N", "B", "N", "B", "N", "B", "N", "B", "N", "B", "N", "B", "N", "B", "N", "B", "N", "Hf", "Hf", "Hf", "Hf", "Hf", "Hf", "Hf", "Hf", "N", "N", "N", "N", "N", "N", "N", "N", "Hf", "Hf", "Hf", "Hf", "Hf", "Hf", "Hf", "Hf", "N", "N", "N", "N", "N", "N", "N", "N", "Hf", "Hf", "Hf", "Hf", "Hf", "Hf", "Hf", "Hf", "N", "N", "N", "N", "N", "N", "N", "N", "Hf", "Hf", "Hf", "Hf", "Hf", "Hf", "Hf", "Hf", "N", "N", "N", "N", "N", "N", "N", "N", "Hf", "Hf", "Hf", "Hf", "Hf", "Hf", "Hf", "Hf", "N", "N", "N", "N", "N", "N", "N", "N"], "positions_A": [[-17.212, 2.558, 19.701], [-17.213, 3.999, 19.638], [-18.452, 4.727, 19.48], [-18.456, 6.176, 19.512], [-19.712, 6.89, 19.632], [-19.709, 8.331, 19.725], [-14.712, 2.56, 19.673], [-14.708, 4.0, 19.713], [-15.957, 4.714, 19.657], [-15.952, 6.157, 19.579], [-17.201, 6.89, 19.561], [-17.205, 8.332, 19.637], [-18.46, 9.053, 19.69], [-18.462, 10.497, 19.737], [-12.21, 2.549, 19.527], [-12.219, 3.995, 19.448], [-13.464, 4.725, 19.604], [-13.452, 6.162, 19.685], [-14.698, 6.878, 19.612], [-14.697, 8.325, 19.562], [-15.954, 9.047, 19.59], [-15.962, 10.489, 19.599], [-9.707, 2.562, 19.681], [-9.716, 4.007, 19.654], [-10.958, 4.718, 19.458], [-10.963, 6.171, 19.396], [-12.214, 6.89, 19.578], [-12.205, 8.327, 19.694], [-13.447, 9.05, 19.628], [-13.453, 10.497, 19.604], [-4.052, 5.958, 16.418], [-1.254, 4.322, 16.402], [-8.426, 4.869, 16.396], [-5.625, 3.251, 16.401], [-2.827, 1.629, 16.415], [0.006, -0.007, 16.426], [-7.19, 0.533, 16.409], [-4.377, -1.07, 16.408], [-0.626, 2.163, 16.577], [-6.557, -1.628, 16.568], [-5.008, 1.086, 16.568], [-2.187, -0.54, 16.573], [-10.612, 4.324, 16.568], [-7.809, 2.704, 16.586], [-6.246, 5.412, 16.584], [-3.439, 3.792, 16.568], [-2.187, -0.541, 14.264], [-1.875, 6.494, 14.264], [-6.561, -1.623, 14.264], [-6.249, 5.411, 14.264], [-3.437, 3.788, 14.264], [-0.625, 2.165, 14.264], [-7.811, 2.706, 14.264], [-4.999, 1.082, 14.264], [-1.25, 4.329, 14.251], [-7.186, 0.541, 14.251], [-5.624, 3.247, 14.251], [-2.812, 1.623, 14.251], [0.0, 0.0, 14.251], [-8.436, 4.87, 14.251], [-4.374, -1.082, 14.251], [-4.062, 5.953, 14.251], [-2.812, 1.623, 12.0], [0.0, 0.0, 12.0], [-7.186, 0.541, 12.0], [-4.374, -1.082, 12.0], [-4.062, 5.953, 12.0], [-1.25, 4.329, 12.0], [-8.436, 4.87, 12.0], [-5.624, 3.247, 12.0], [-1.875, 6.494, 12.014], [-7.811, 2.706, 12.014], [-6.249, 5.411, 12.014], [-3.437, 3.788, 12.014], [-0.625, 2.165, 12.014], [-6.561, -1.623, 12.014], [-4.999, 1.082, 12.014], [-2.187, -0.541, 12.014], [-3.437, 3.788, 9.761], [-0.625, 2.165, 9.761], [-7.811, 2.706, 9.761], [-4.999, 1.082, 9.761], [-2.187, -0.541, 9.761], [-1.875, 6.494, 9.761], [-6.561, -1.623, 9.761], [-6.249, 5.411, 9.761], [0.0, 0.0, 9.758], [-8.436, 4.87, 9.758], [-4.374, -1.082, 9.758], [-4.062, 5.953, 9.758], [-9.998, 2.165, 9.758], [-7.186, 0.541, 9.758], [-5.624, 3.247, 9.758], [-2.812, 1.623, 9.758], [-4.062, 5.953, 7.616], [-1.25, 4.329, 7.616], [-8.436, 4.87, 7.616], [-5.624, 3.247, 7.616], [-2.812, 1.623, 7.616], [0.0, 0.0, 7.616], [-7.186, 0.541, 7.616], [-4.374, -1.082, 7.616], [-0.625, 2.165, 7.421], [-6.561, -1.623, 7.421], [-4.999, 1.082, 7.421], [-2.187, -0.541, 7.421], [-1.875, 6.494, 7.421], [-7.811, 2.706, 7.421], [-6.249, 5.411, 7.421], [-3.437, 3.788, 7.421]]}}], "notes_on_the_results": {"notes": ["in the first cell, a second start, pressed to 2.2 Å from the contact, found no lower minimum close to it", "in the second cell, a second start, pressed to 2.2 Å from the contact, found no lower minimum close to it"]}, "run_times": ["starting structure from the learned potential PET-MAD, 2 runs (94 to 110 atoms): 102 to 123 s each on 16 vCPUs (AMD EPYC, Intel Xeon).", "r²SCAN+rVV10 relaxation in our DFT code, 3 runs (94 atoms): 928 to 1,801 s each on 16 vCPUs (AMD EPYC, Intel Xeon).", "r²SCAN+rVV10 single point in our DFT code, 2 runs (94 to 110 atoms): 135 to 159 s each on 60 vCPUs (AMD EPYC).", "r²SCAN+rVV10 single points on the whole and its two parts in our DFT code (94 atoms): 220 s on 16 vCPUs (AMD EPYC).", "r²SCAN+rVV10 relaxation in our DFT code, 2 runs (110 atoms): 1,245 to 1,390 s each on 60 vCPUs (AMD EPYC).", "r²SCAN+rVV10 single points on the whole and its two parts in our DFT code (110 atoms): 221 s on 60 vCPUs (AMD EPYC)."]}